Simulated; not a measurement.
{"formula": "Pd6Al2P", "space_group": "P-62m", "property": "electric field gradients and quadrupole couplings", "method": {"name": "r²SCAN", "program": "dft", "known_error": "In our tests on 74 crystals, 83 quadrupole couplings of various elements lay typically 10% from the measured ones, and within 25% four times in five, though small ones can be far off."}, "notes": ["The gradients are for atoms at rest. Vzz is the tensor's principal value of largest size. A coupling is the size of eQVzz/h, for the isotope's tabulated quadrupole moment Q (Stone, IAEA, INDC(NDS)-0833, 2021). A site's number counts its element's sites in the structure's order."], "caution": "Some of these results are doubtful; see the notes after them.", "values": {"sites": {"Pd1": {"Vzz_1e21_V_per_m2": null}, "Pd2": {"Vzz_1e21_V_per_m2": null}, "Al": {"Vzz_1e21_V_per_m2": 1.99, "asymmetry": 0.0, "Vzz_axis": "along c", "isotope": "27Al", "quadrupole_coupling_size_MHz": 7.06, "highest_NQR_line_MHz": 2.12}, "P": {"Vzz_1e21_V_per_m2": -0.5, "asymmetry": 0.0}}}, "structure": {"cell": {"a": 6.72, "c": 3.313}, "sites": [["Pd", "3f", 0.2556, 0, 0], ["Pd", "3g", 0.601, 0, 0.5], ["Al", "2c", "1/3", "2/3", 0], ["P", "1b", 0, 0, 0.5]], "relaxed_in": "r²SCAN", "starting_structure": "a guess, made by putting other elements into another crystal's structure, and relaxing or resizing it with learned potentials"}, "ground_state": {"method": "r²SCAN", "program": "dft", "energy_above_hull_meV_per_atom": 6, "magnetic_order": "none"}, "notes_on_the_results": {"notes": ["In 10²¹ V/m², Vzz comes out as −2.61 (asymmetry 0.30) at Pd1 and +4.43 (asymmetry 0.01) at Pd2. That isn't given as a value, since it's what is left of large parts that cancel, on which our codes have disagreed.", "By Löwdin's projections, Al's p orbital along the axis of Vzz holds 0.65 electrons, and the two across it 0.77 each on average. These counts move charge from anions to cations, so they compare only between sites with like neighbours, and to about 0.03 electron. In our tests an imbalance of under 0.2 electron followed the gradient poorly.", "At P, a coarser mesh of k-points may change the gradient by up to a quarter, or by 0.04 × 10²¹ V/m² where it is small."]}, "run_times": {"this_property": ["r²SCAN single point with electric field gradients (9 atoms, 3,600 k-points): 20 s on 16 vCPUs (AMD EPYC).", "r²SCAN single point with electric field gradients (9 atoms, 1,900 k-points): 44 s on 4 vCPUs (AMD EPYC).", "r²SCAN single point (9 atoms, 960 k-points): 33 s on 4 vCPUs (AMD EPYC).", "Together these used 10 vCPU-minutes."]}}